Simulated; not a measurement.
{"formula": "Li2AgReCl8", "space_group": "P2/m", "property": "effective masses", "method": {"name": "r²SCAN+rVV10 without spin–orbit coupling or phonons, as the bare bands' conductivity masses, averaged over each edge's carriers at 300 K", "program": "The DFT code and BoltzTraP2 26.3.1", "known_error": "We have no test on magnets, whose masses depend strongly on the functional."}, "notes": ["A carrier's mass is the harmonic mean over directions.", "The distance to the next band is the least at one k-point, among the states within 0.1 eV of the edge.", "Spin–orbit coupling on its heavy atoms can change the masses markedly.", "The moments are held in their order, which a real crystal may have lost at 300 K. Another order, even of nearly the same energy, can halve or double a heavy mass.", "Values are capped at 50 mₑ. A heavier mass is only rough, and the interpolation's noise can make it far too light.", "The remaining notes are on the crystal's structure and ground state.", "The ground state's two gaps alone don't show whether spin–orbit coupling has inverted the bands.", "Without a U, the gap in r²SCAN+rVV10 of a compound with moments on an open d shell can be several times too narrow.", "The magnetic orders were compared without spin–orbit coupling, which is strong on Re, and can change which is lowest.", "r²SCAN+rVV10 can choose the wrong magnetic order, or give one to a crystal that really has none."], "caution": "Some of these results are doubtful; see the notes after them.", "values": {"electron_mass_mₑ": 0.59, "electron_masses_by_direction_mₑ": {"along b": 0.34, "along [101]": 0.46, "at 3° from [10−1]": "over 50"}, "electron_density_of_states_mass_mₑ": 1.6, "effective_density_of_conduction_states_at_300_K_per_cm3": 5e+19, "distance_to_the_next_conduction_band_of_its_spin_eV": 1.17, "hole_mass_mₑ": 1.8, "hole_masses_by_direction_mₑ": {"along b": 0.9, "along a": 1.9, "normal to the ab plane": 16}, "hole_density_of_states_mass_mₑ": 2.0, "effective_density_of_valence_states_at_300_K_per_cm3": 7e+19, "distance_to_the_next_valence_band_of_its_spin_eV": 0.17}, "structure": {"cell": {"a": 5.663, "b": 7.732, "c": 5.968, "beta": 94.55}, "sites": [["Li", "2i", 0, 0.2432, 0], ["Ag", "1g", 0.5, 0, 0.5], ["Re", "1h", 0.5, 0.5, 0.5], ["Cl", "2m", 0.2167, 0, 0.1778], ["Cl", "2n", 0.2345, 0.5, 0.1751], ["Cl", "4o", 0.2789, 0.2834, 0.6588]], "relaxed_in": "r²SCAN+rVV10", "starting_structure": "a calculated one from the Alexandria database"}, "ground_state": {"method": "r²SCAN+rVV10", "program": "dft", "energy_above_hull_meV_per_atom": 26, "magnetic_order": "antiferromagnetic"}, "notes_on_the_results": {"notes": ["Electrons: 0.34 mₑ along b, 0.46 along [101] and 88 at 3° from [10−1], with a harmonic mean of 0.59. Their density-of-states mass, with all bands and valleys, is 1.58 mₑ. At the edge's own wavevector, the next band of its spin lies 1.27 eV higher. Among the states within 0.1 eV of the edge, that vertical distance falls to about 1.17 eV.", "The gap of these bands, 0.10 eV, is well under HSE06's, 0.83, so their edges may be other states than the real ones, or have other shapes.", "The magnetic cell is twice as large as the crystal's primitive cell. That folds the bands, so the next band can be the same one, brought from another wavevector.", "The remaining notes are on the crystal's structure and ground state.", "The crystal's strongest bonds, judged by their lengths, formed layers before its relaxation, and now form a three-dimensional network."]}, "run_times": {"this_property": ["r²SCAN+rVV10 single point with band energies, 6 runs (24 atoms, 180 k-points, spin-polarised): from 31 s (bands at 33 k-points) to 2.2 min (bands at 320 k-points) on 16 vCPUs, summing to 8.3 min.", "BoltzTraP2, band interpolation and Boltzmann transport (24 atoms, 10 bands, 735 irreducible k-points): 14 s on 4 vCPUs (AMD EPYC).", "Together these used 2.2 vCPU-hours."]}}